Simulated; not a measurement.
{"formula": "AgCrHfS4", "space_group": "P2", "property": "Bader charges", "method": {"name": "r²SCAN, with Bader's analysis of the density", "program": "our DFT code", "known_error": "In our tests on over 100 crystals, our DFT code's and VASP's mean charges of an element differed by 0.01 e in the median, and by about 0.3 e at most, in perchlorates, where our DFT code's match a calculation with all the electrons."}, "notes": ["Sites are numbered by element in the order of the structure's list, and are given only where an element's atoms differ by 0.05 e or more.", "A Bader charge is not an oxidation state: in a salt it's usually smaller, and in an alloy it also counts how the atoms share the space.", "Our own script averages the atoms' charges, and gives any maximum of the density on a bond between two like atoms of a non-metal or metalloid to those atoms.", "The values leave out spin–orbit coupling.", "The remaining notes are on the crystal's structure and ground state.", "r²SCAN can choose the wrong magnetic order, or give one to a crystal that really has none."], "caution": "The crystal's structure or ground state is in some doubt; see the notes after the results.", "structure": {"cell": {"a": 6.168, "b": 7.142, "c": 6.552, "beta": 95.53}, "sites": [["Ag", "1a", 0, 0, 0], ["Ag", "1a", 0, 0.4364, 0], ["Cr", "1b", 0, 0.4087, 0.5], ["Cr", "1d", 0.5, 0.1538, 0.5], ["Hf", "1b", 0, -0.0827, 0.5], ["Hf", "1d", 0.5, 0.6451, 0.5], ["S", "2e", 0.1822, 0.6523, 0.7201], ["S", "2e", 0.1973, 0.1702, 0.7116], ["S", "2e", 0.3054, 0.3935, 0.2919], ["S", "2e", 0.3196, -0.0881, 0.282]], "relaxed_in": "r²SCAN", "starting_structure": "a calculated one from the Materials Project"}, "values": {"mean_charges_e": {"Ag": 0.53, "Cr": 1.4, "Hf": 2.24, "S": -1.04}, "charges_of_unlike_sites_e": {"S1": -1.1, "S2": -1.0, "S3": -1.0, "S4": -1.08}, "mean_basin_volumes_Å3": {"Ag": 19.2, "Cr": 9.7, "Hf": 12.0, "S": 25.6}}, "ground_state": {"method": "r²SCAN", "program": "our DFT code", "energy_above_hull_meV_per_atom": 24, "magnetic_order": "antiferromagnetic"}, "notes_on_the_results": {"notes": ["The remaining notes are on the crystal's structure and ground state.", "The crystal's relaxation moved far from the starting structure.", "Another structure of this formula, one from the Materials Project in space group Imma, lies 21 meV per atom below the crystal.", "Without a U, the gap in r²SCAN of a compound with moments on an open d shell can be several times too narrow."]}, "run_times": {"this_property": ["Our DFT code, r²SCAN single point with Bader charges (28 atoms, 72 k-points, spin-polarised): 88 s on 16 vCPUs (AMD EPYC)."]}}